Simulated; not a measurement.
{"formula": "Zn2MnSbO6", "space_group": "P1", "property": "lattice thermal conductivity", "of": {"temperature_K": 600}, "method": {"name": "the phonons' Boltzmann equation with three-phonon, four-phonon and isotope scattering but none by spins, and wave-like tunnelling between branches, on forces from r²SCAN+U", "program": "The DFT code, phono3py 4.13 and FourPhonon 1.3, with our own scripts for the force constants", "known_error": "In our test of r²SCAN near 300 K on 7 crystals with such strongly damped phonons, it was typically a factor of 1.4 from the measured value, and mostly too low. None of those was a metal or a magnet, or held hydrogen."}, "notes": ["The crystal is taken as perfectly ordered, and any mixing of its elements on one kind of site, as in a solid solution, would usually lower the conductivity, and greatly if their masses differ widely.", "The conductivity is a mean over directions, for the perfect lattice as it is at 0 K, whether or not that survives to this temperature.", "The force constants were fitted to the forces in 142 randomly displaced supercells, with Born charges found by perturbation theory with PBEsol+U, on the crystal as relaxed in that, with a U of 3.9 eV on Mn.", "The forces are those of the antiferromagnetic state that was calculated, at 0 K. Heat that the spins carry is left out, and so is their scattering of phonons. That scattering would lower the lattice's part, above all where the spins are disordered. In our test at 300 K, MnF₂, MnO and MnTe, and NiO and Fe₂O₃ with a U, came out at 0.7 to 1.4 times their measured conductivities, but Cr₂O₃ at 3.4 times.", "The strongest bonds set the cubic forces' share, which says little of a loosely held atom.", "The carriers' medians are weighted by the heat that each mode carries, and that of the free path needn't be the product of the other two. These medians follow whichever modes still carry the heat, so more scattering can raise them.", "Branches are counted from the lowest at each wavevector.", "The phonons' mesh has 891 wavevectors, and a listed mode's share of the heat is that of all its equivalent wavevectors together. The modes nearest Γ also stand for the longer waves that the mesh misses, so their shares, and those of the lowest frequencies, depend on the mesh. The four-phonon rates are sampled at random, so the lifetime and share of a mode that is scattered mostly that way can be far off.", "Tunnelling between branches is in the conductivity, and is left out of the shares of the heat and of the medians.", "An element's sites are numbered in the order in which the structure lists them.", "The heat capacity and the diffusivity too are the vibrations' alone.", "Wavevectors q are in the reciprocal axes of the conventional cell.", "The values leave out spin–orbit coupling.", "The remaining notes are on the crystal's structure and ground state.", "In our tests on oxides, the gap in r²SCAN with a U missed measured ones by 0.5 eV on average, and was about as often too wide as too narrow.", "r²SCAN+U can choose the wrong magnetic order, or give one to a crystal that really has none."], "caution": "Some of these results are doubtful; see the notes after them.", "structure": {"cell": {"a": 5.074, "b": 5.203, "c": 5.343, "alpha": 63.14, "beta": 89.91, "gamma": 62.11}, "sites": [["Zn", "1a", 0, 0, 0], ["Zn", "1a", 0.4829, 0.0186, 0.4925], ["Mn", "1a", 0.267, 0.4602, 0.8409], ["Sb", "1a", 0.7694, 0.4551, 0.3479], ["O", "1a", 0.046, 0.2935, 0.1195], ["O", "1a", 0.1568, 0.2933, 0.6281], ["O", "1a", 0.3894, 0.5625, 0.1153], ["O", "1a", 0.5261, 0.5789, 0.6158], ["O", "1a", 0.6765, 0.9191, 0.1515], ["O", "1a", 0.8644, 0.9902, 0.6202]], "relaxed_in": "r²SCAN+U (U = 1.7 eV on Mn)", "starting_structure": "a calculated one from the Alexandria database"}, "values": {"conductivity_W_per_m_K": 3.0, "conductivity_by_axis_W_per_m_K": {"a": 3.3, "b": 3.0, "c": 3.2}, "principal_conductivities_W_per_m_K": [2.4, 3.2, 3.3], "isotopically_pure_conductivity_W_per_m_K": 3.0, "conductivity_in_100_nm_grains_W_per_m_K": 2.4, "conductivity_by_axis_within_one_100_nm_grain_W_per_m_K": {"a": 2.7, "b": 2.5, "c": 2.6}, "frequency_below_which_heat_is_carried_in_100_nm_grains_cm-1": {"50%": 72, "90%": 258}, "percent_of_heat_by_the_lowest_three_branches_in_100_nm_grains": 72, "lattice_thermal_diffusivity_mm2_per_s": 0.83, "isochoric_heat_capacity_MJ_per_m3_K": 3.59, "heat_carriers": {"median_free_path_nm": 18, "median_speed_km_per_s": 3.3, "median_lifetime_ps": 5.2, "percent_of_heat_capacity_that_carries_half_the_heat": 0.38}, "frequency_below_which_heat_is_carried_cm-1": {"50%": 61, "90%": 215}, "percent_of_heat_by_frequency_cm-1": {"0 to 50": 31, "50 to 100": 45, "100 to 150": 7, "150 to 200": 6, "200 to 250": 3, "250 to 300": 2, "300 to 350": 2, "over 350": 4}, "percent_of_heat_by_branch": {"1": 22, "2": 30, "3": 27, "4": 3, "5": 2, "6": 1, "7 to 30": 16}, "modes_that_carry_the_most_heat": [{"branch": 3, "at": "q = (0, 0, 1/9)", "equivalent_wavevectors": 2, "frequency_cm-1": 52, "speed_km_per_s": 6.5, "lifetime_ps": 17, "percent_of_heat": 4.9}, {"branch": 3, "at": "q = (1/11, 0, 0)", "equivalent_wavevectors": 2, "frequency_cm-1": 47, "speed_km_per_s": 6.7, "lifetime_ps": 16, "percent_of_heat": 4.4}, {"branch": 3, "at": "q = (1/11, 1/9, 0)", "equivalent_wavevectors": 2, "frequency_cm-1": 59, "speed_km_per_s": 7.1, "lifetime_ps": 9.8, "percent_of_heat": 3.5}, {"branch": 3, "at": "q = (1/11, 1/9, 1/9)", "equivalent_wavevectors": 2, "frequency_cm-1": 65, "speed_km_per_s": 6.8, "lifetime_ps": 6.3, "percent_of_heat": 1.9}, {"branch": 3, "at": "q = (1/11, 0, −1/9)", "equivalent_wavevectors": 2, "frequency_cm-1": 65, "speed_km_per_s": 6.7, "lifetime_ps": 6.5, "percent_of_heat": 1.9}, {"branch": 2, "at": "q = (0, 1/9, 0)", "equivalent_wavevectors": 2, "frequency_cm-1": 34, "speed_km_per_s": 3.6, "lifetime_ps": 21, "percent_of_heat": 1.8}, {"branch": 1, "at": "q = (1/11, 1/9, 1/9)", "equivalent_wavevectors": 2, "frequency_cm-1": 32, "speed_km_per_s": 3.4, "lifetime_ps": 22, "percent_of_heat": 1.7}, {"branch": 2, "at": "q = (1/11, 0, 0)", "equivalent_wavevectors": 2, "frequency_cm-1": 25, "speed_km_per_s": 3.6, "lifetime_ps": 21, "percent_of_heat": 1.7}], "heat_capacity_weighted_anharmonic_linewidth_percent_of_frequency": 5.4, "cubic_forces_at_classical_thermal_displacements_percent_of_harmonic": 21, "four_phonon_percent_of_heat_carrying_phonons_scattering": 17, "tunnelling_percent_of_conductivity": 23}, "ground_state": {"method": "r²SCAN+U", "program": "dft", "energy_above_hull_meV_per_atom": 41, "magnetic_order": "antiferromagnetic"}, "notes_on_the_results": {"notes": ["The direction of the lowest principal value lies 12° from the normal to a and c.", "The conductivity would be 16% higher without four-phonon scattering, and unchanged in the relaxation-time approximation.", "Our own correction for the longest sound waves, which phono3py's mesh samples poorly, gives 14% of the conductivity.", "The grains' walls are taken to scatter every phonon. The conductivity in grains includes 0.68 W/(m K) of tunnelling, which was calculated again with the walls' scattering added to the modes' widths. The values by axis within one grain include tunnelling.", "Tunnelling isn't calculated again for the mean values without four-phonon scattering and with one isotope of each element, but is held at 0.68 W/(m K).", "By the fitted force constants, the lowest optical mode at Γ is 104 cm⁻¹, with 82% of its kinetic energy on Zn (63% on Zn2 and 19% on Zn1); and the lowest mode of the waves that double the cell, at q = (0, 1/2, 1/2), is 85 cm⁻¹, with 77% of its kinetic energy on Zn (56% on Zn2 and 21% on Zn1). A mode can be low because its atoms are heavy, so these shares needn't show which atom is held most loosely.", "At 600 K its phonons are strongly damped. Heat then also shifts their frequencies, which is left out, and can change the value by a third or more.", "A separate calculation of its harmonic spectrum, by frozen waves, found no imaginary mode at its own wavevectors."]}, "run_times": {"this_property": ["Drawing of randomly displaced supercells: 3 s on 4 vCPUs (AMD EPYC).", "r²SCAN+U single point, 146 runs (spin-polarised): from 18 s (60 atoms, 12 k-points) to 1.9 min (100 atoms, 18 k-points) on 16 vCPUs, summing to 1.8 h.", "PBEsol+U single point, 4 runs (20 atoms, spin-polarised): from 13 s (24 k-points, light settings) to 23 s (48 k-points) on 4 vCPUs (AMD EPYC), summing to 73 s.", "PBEsol+U single point (20 atoms, 192 k-points, spin-polarised): 33 s on 16 vCPUs (AMD EPYC).", "PBEsol+U search for the lowest filling of the orbitals, 2 runs (20 atoms, 12 k-points, spin-polarised, light settings): 8 to 9 s each on 4 vCPUs (AMD EPYC).", "PBEsol+U relaxation (20 atoms, 48 k-points, spin-polarised, 5 steps): 16 s on 16 vCPUs (AMD EPYC).", "PBEsol+U single point with band energies, 3 runs (20 atoms, 192 k-points, spin-polarised): from 25 s (bands at 15 k-points) to 43 s (bands at 153 k-points) on 16 vCPUs (AMD EPYC), summing to 98 s.", "PBEsol+U DFPT permittivity and Born charges with their ground state (20 atoms, 108 k-points, further k-points of its own for the field's response, spin-polarised): 2.2 min on 16 vCPUs (AMD EPYC).", "phono3py and FourPhonon, phonon Boltzmann transport with three-phonon scattering and randomly sampled four-phonon processes, after a fit of force constants to given forces (10 atoms, 891 three-phonon q-points): 17 min on 16 vCPUs (AMD EPYC).", "Together these used 34 vCPU-hours."]}}